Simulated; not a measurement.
{"formula": "Ag5Cl2F3", "space_group": "C2/m", "property": "effective masses", "method": {"name": "r²SCAN without spin–orbit coupling or phonons, as the bare bands' conductivity masses, averaged over each edge's carriers at 300 K", "program": "The DFT code and BoltzTraP2 26.3.1"}, "notes": ["A carrier's mass is the harmonic mean over directions.", "The distance to the next band is the least at one k-point, among the states within 0.1 eV of the edge.", "Coordinates of k are in the reciprocal axes of the conventional cell.", "The remaining notes are on the crystal's structure and ground state.", "r²SCAN puts Cu's and Ag's filled d levels too high, so such a compound's gap is typically 1 to 2 eV too narrow, and can close."], "caution": "Some of these results are doubtful; see the notes after them.", "structure": {"cell": {"a": 12.6, "b": 3.88, "c": 8.461, "beta": 123.68}, "sites": [["Ag", "2a", 0, 0, 0], ["Ag", "4i", 0.0952, 0, 0.442], ["Ag", "4i", 0.2923, 0, 0.1931], ["Cl", "4i", 0.338, 0, 0.7378], ["F", "2d", 0, 0.5, 0.5], ["F", "4i", 0.1144, 0, 0.8479]], "relaxed_in": "r²SCAN", "starting_structure": "a calculated one from the Alexandria database"}, "values": {"electron_mass_mₑ": 0.35, "electron_masses_by_direction_mₑ": {"at 7° from the normal to the bc plane": 0.33, "along b": 0.34, "at 7° from c": 0.38}, "electron_density_of_states_mass_mₑ": 0.35, "effective_density_of_conduction_states_at_300_K_per_cm3": 5.1e+18, "conduction_bottom_at": "Γ", "distance_to_the_next_conduction_band_eV": 3.34, "hole_mass_mₑ": 2.0, "hole_masses_by_direction_mₑ": {"along b": 1.3, "at 24° from the normal to the ab plane": 2.0, "at 2° from [10−1]": 3.8}, "hole_density_of_states_mass_mₑ": 2.8, "effective_density_of_valence_states_at_300_K_per_cm3": 1.2e+20, "valence_top_at": "zone-boundary point k = (1, 0, −0.5)", "distance_to_the_next_valence_band_eV": 0.01}, "ground_state": {"method": "r²SCAN", "program": "dft", "energy_above_hull_meV_per_atom": 4, "magnetic_order": "none"}, "notes_on_the_results": {"notes": ["The gap of these bands, 0.64 eV, is well under HSE06's with spin–orbit coupling, 1.66, so their edges may be other states than the real ones, or have other shapes."], "on_the_method": {"known_error": "These bands' gap is far from HSE06's, which our tests don't cover, and a light band's mass can then be off by a factor of two or more."}}, "run_times": {"this_property": ["r²SCAN single point with band energies, 5 runs (10 atoms, 135 k-points): from 7 s (bands at 88 k-points) to 18 s (bands at 320 k-points) on 16 vCPUs, summing to 62 s.", "BoltzTraP2, band interpolation and Boltzmann transport (10 atoms, 5 bands, 597 irreducible k-points): 8 s on 4 vCPUs (AMD EPYC).", "Together these used 17 vCPU-minutes."]}}